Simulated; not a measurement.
{"formula": "Sr3Te2S", "space_group": "P-3m1", "property": "surface energy and band edges", "of": {"face": "(1 0 -1 1)", "termination": "half a plane of Sr, with Te at 0.58 Å, Sr at 1.16 Å and S at 1.86 Å beneath it as cut"}, "method": {"name": "r²SCAN+rVV10 on a slab, with HSE06 for the band edges that are marked so", "program": "dft", "known_error": "In our tests on ten faces, ionisation energies were on average 0.4 eV off in HSE06 and 0.8 in r²SCAN, and up to 1.1 and 1.7 too low (MgO), and seven faces' affinities 0.3 and 0.4 eV off on average, and up to 0.9 and 1.2; the surface energy is untested."}, "notes": ["The band edges are the crystal's own, and leave out the face's states in the gap.", "The cut leaves half of one plane on each side, and a face that ends in a whole plane can have very different values.", "The cut breaks 9.2 Sr–Te (3.29 Å) and 3.7 Sr–S (3.10 Å) bonds per nm², for the two new faces together.", "The slab is bare and stoichiometric. A learned potential (PET-OMat) chose its cut and starting positions, from which r²SCAN+rVV10 relaxed it, with its middle held. A reconstruction may have been missed.", "The remaining notes are on the crystal's structure and ground state.", "The gap in r²SCAN+rVV10 is typically 20 to 30% too narrow, by our tests.", "With spin–orbit coupling a gap in r²SCAN+rVV10 is usually too narrow, so it needn't be nearer the real one than the gap without."], "structure": {"cell": {"a": 4.55, "c": 11.216}, "sites": [["Sr", "1a", 0, 0, 0], ["Sr", "2d", "1/3", "2/3", 0.3537], ["Te", "2d", "1/3", "2/3", 0.8233], ["S", "1b", 0, 0, 0.5]], "relaxed_in": "r²SCAN+rVV10", "starting_structure": "a calculated one from the Open Quantum Materials Database", "slab": {"atoms": 72, "thickness_A": 22.3, "surface_cell": {"a": 9.1, "b": 12.1, "gamma": 79.2}}}, "values": {"surface_energy_J_per_m2": 0.67, "ionisation_energy_eV": 4.19, "electron_affinity_eV": 2.19, "ionisation_energy_hse06_eV": 4.4, "electron_affinity_hse06_eV": 2.0, "gap_at_face_eV": 1.84, "filled_surface_states_above_valence_top_eV": 0.16, "tensile_surface_stress_averaged_over_directions_N_per_m": 0.2, "outer_atoms_move_out_from_slab_middle_A": {"Sr": -0.01}}, "ground_state": {"method": "r²SCAN+rVV10", "program": "dft", "energy_above_hull_meV_per_atom": 37, "magnetic_order": "none"}, "notes_on_the_results": {"notes": ["The values leave out spin–orbit coupling, which takes the crystal's gap from 2.00 to 1.74 eV, and can move both band edges.", "Another cut of this face gives 0.69 J/m²."]}, "run_times": {"this_property": ["The learned potential PET-OMat, first guess at the structure, which DFT may not use (6 atoms): 7 s on 4 vCPUs (Intel Xeon).", "The learned potential PET-OMat, screening and relaxations of candidate slabs, 3 runs (at most 128 atoms): from 31 s (1 face) to 2.0 min (14 faces) on 16 vCPUs, summing to 3.4 min.", "r²SCAN+rVV10 relaxation in a fixed cell, 8 runs (cell with vacuum): from 15 s (30 atoms, 8 k-points, 4 steps) to 1.8 min (72 atoms, 4 k-points, 5 steps) on 16 vCPUs, summing to 6.1 min.", "r²SCAN+rVV10 single point, 10 runs (cell with vacuum): from 9 s (48 atoms, 2 k-points) to 89 s (72 atoms, 6 k-points) on 16 vCPUs, summing to 4.9 min.", "r²SCAN+rVV10 single point, 5 runs: from 10 s (6 atoms, 80 k-points) to 33 s (24 atoms, 6 k-points, cell with vacuum) on 4 vCPUs (Intel Xeon), summing to 96 s.", "r²SCAN+rVV10 single point with band energies, 4 runs (cell with vacuum): from 35 s (36 atoms, 10 k-points, bands at 18 k-points) to 2.1 min (72 atoms, 6 k-points, bands at 14 k-points) on 16 vCPUs, summing to 4.7 min.", "r²SCAN+rVV10 single point with band energies (6 atoms, 50 k-points, bands at 1 k-point): 5 s on 4 vCPUs (Intel Xeon).", "HSE06 single point with band energies (6 atoms, 50 k-points, bands at 1 k-point): 15 s on 16 vCPUs (AMD EPYC).", "HSE06 single point, 4 runs (cell with vacuum): from 21 s (30 atoms, 3 k-points) to 82 s (48 atoms, 2 k-points) on 16 vCPUs, summing to 3.0 min.", "Together these used 6.1 vCPU-hours.", "These runs were for 4 cuts of its faces together."]}}